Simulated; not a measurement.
{"formula": "Y7Pd2Zn", "space_group": "P4/mbm", "property": "orbital make-up of the electronic states", "method": {"name": "r²SCAN, with Löwdin's projections of the states", "program": "our DFT code", "known_error": "In our tests on 61 crystals, our DFT code and VASP agreed within 0.05 eV on a centre and 1 point on a share nine times in ten, but another choice of orbitals often changes a share by 10 to 60% of itself, and typically moves a centre by 0.1 eV, or by 0.3 for an early metal's d and 0.7 for a metal's p."}, "notes": ["Our DFT code projects the states on free atoms' orbitals, made orthogonal by Löwdin's method, and our own script averages over energy, so counts and shares are approximate.", "A shell's centre is the mean energy of the middle 80% of its filled states, over all its element's atoms, and its marks are the means around their 10% and 90% points. Its count includes its share of the bonds, so a formally empty shell has one too.", "In our tests against measurement (in arXiv:1505.05245 and arXiv:2007.11150), r²SCAN put the d states of Zn and Cd 1.6 to 3.2 eV too high.", "Energies are from the Fermi level, and states are counted down to −12 eV, or −17 for Y 4d and Zn 3d. A shell may have gaps between its marks, so its centre is a mean and needn't be a level. Weight in a distant band can pull a mark far out, and the centre too.", "Densities of states are of both spins, and are converged to about 5%, except beside narrow peaks and in dips. Those at the Fermi level are averaged over about 0.1 eV, so beside a steep edge they take in its tail.", "The rest of the states lies in shells that aren't named, such as most elements' outer s, or in no orbital, as between the atoms. Most metals' empty p shells aren't projected on, so their neighbours' counts and shares take in part of that weight.", "The d shell of Y is wide enough to take in part of the neighbours' states, so its weight in the filled states and at the Fermi level can be too high."], "caution": "The crystal's structure or ground state is in some doubt; see the notes after the results.", "structure": {"cell": {"a": 12.046, "c": 3.709}, "sites": [["Y", "2c", 0, 0.5, 0.5], ["Y", "4g", 0.185, 0.685, 0], ["Y", "8j", 0.0554, 0.1992, 0.5], ["Pd", "4g", 0.3694, 0.8694, 0], ["Zn", "2a", 0, 0, 0]], "relaxed_in": "r²SCAN", "starting_structure": "a guess, made by putting other elements into another crystal's structure, and relaxing or resizing it with learned potentials"}, "values": {"filled_shells": {"Y 4d": {"electrons_per_atom": 2.1, "centre_eV": -1.31, "lower_mark_eV": -3.7, "upper_mark_eV": -0.2}, "Pd 4d": {"electrons_per_atom": 9.3, "centre_eV": -3.6, "lower_mark_eV": -4.0, "upper_mark_eV": -3.1}, "Zn 3d": {"electrons_per_atom": 9.9, "centre_eV": -7.04, "lower_mark_eV": -7.1, "upper_mark_eV": -7.0}}, "states_at_the_fermi_level_per_eV_per_atom": 1.15, "mean_states_per_eV_per_atom_in_ranges_from_the_fermi_level": {"−1.5 to 0 eV": 0.79, "−0.3 to 0 eV": 1.16, "0 to 0.3 eV": 1.12, "0 to 1.5 eV": 0.9}, "shares_at_the_fermi_level_percent": {"Y 4d": 81, "Pd 4d": 2, "the rest": 17}, "states_at_the_fermi_level_per_eV_per_atom_of_its_element": {"Y 4d": 1.32, "Pd 4d": 0.13, "Zn 3d": 0.023}}, "ground_state": {"method": "r²SCAN", "program": "our DFT code", "energy_above_hull_meV_per_atom": 6, "magnetic_order": "ferromagnetic", "kind_of_order_is_decided_in_this_method": false}, "notes_on_the_results": {"notes": ["Within 1.5 eV of the Fermi level the density of states, per eV and atom and averaged over about 0.1 eV, is highest (1.17) at −0.05 eV. Within 1.5 eV of the Fermi level it is lowest (0.45) at −1.10 eV.", "The remaining notes are on the crystal's structure and ground state.", "The magnetic order is undecided, since the lowest states are too close to rank with confidence. DFT often gives a metal weak moments that the real one lacks, so this one's may not be real."]}, "run_times": {"this_property": ["Our DFT code, r²SCAN single point with density of states, 2 runs (20 atoms, 648-point k-mesh for the density of states, spin-polarised): 2.7 min (90 k-points) and 3.7 min (375 k-points) on 16 vCPUs (AMD EPYC)."]}}